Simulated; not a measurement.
{"formula": "H2Si2O3", "space_group": "R-3", "property": "orbital make-up of the electronic states", "method": {"name": "r²SCAN+rVV10, with Löwdin's projections of the states", "program": "our DFT code", "known_error": "In our tests on 61 crystals, our DFT code and VASP agreed within 0.05 eV on a centre and 1 point on a share nine times in ten, but another choice of orbitals often changes a share by 10 to 60% of itself, and typically moves a centre by 0.1 eV, or by 0.3 for an early metal's d and 0.7 for a metal's p."}, "notes": ["Our DFT code projects the states on free atoms' orbitals, made orthogonal by Löwdin's method, and our own script averages over energy, so counts and shares are approximate.", "A shell's centre is the mean energy of the middle 80% of its filled states, over all its element's atoms, and its marks are the means around their 10% and 90% points. Its count includes its share of the bonds, so a formally empty shell has one too.", "What a shell has below the lowest energy that is counted, as in the 2s bands of N, O and F, is left out, so its count can be short.", "Energies are from the valence-band top, and states are counted down to −12 eV. A shell may have gaps between its marks, so its centre is a mean and needn't be a level. Weight in a distant band can pull a mark far out, and the centre too.", "The shares of the highest filled and the lowest empty state are means over any states that are degenerate with them. Those within 0.3 eV can differ, since a flatter band nearby can outweigh that state.", "The remaining notes are on the crystal's structure and ground state.", "In a crystal of molecules, the gap in r²SCAN+rVV10 was typically 35 to 45% narrower than by G₀W₀ in our tests."], "caution": "Some of these results are doubtful; see the notes after them.", "values": {"filled_shells": {"H 1s": {"electrons_per_atom": 1.1, "centre_eV": -1.88, "lower_mark_eV": -5.1, "upper_mark_eV": -0.6}, "Si 3p": {"electrons_per_atom": 1.2, "centre_eV": -3.67, "lower_mark_eV": -6.1, "upper_mark_eV": -1.1}, "O 2p": {"electrons_per_atom": 5.2, "centre_eV": -2.81, "lower_mark_eV": -7.0, "upper_mark_eV": -0.7}}, "shares_within_0.3_eV_of_the_valence_band_top_percent": {"O 2p": 96, "H 1s": 2, "the rest": 1}, "shares_within_0.3_eV_of_the_conduction_band_bottom_percent": {"Si 3p": 34, "O 2p": 14, "H 1s": 1, "the rest": 51}, "shares_of_the_highest_filled_state_percent": {"O 2p": 94, "H 1s": 4, "the rest": 2}, "shares_of_the_lowest_empty_state_percent": {"Si 3p": 22, "O 2p": 12, "H 1s": 1, "the rest": 65}}, "structure": {"cell": {"a": 8.898, "c": 14.793}, "sites": [["H", "6c", 0, 0, 0.2189], ["H", "18f", 0.0061, 0.1662, 0.0734], ["Si", "6c", 0, 0, 0.3174], ["Si", "18f", 0.0092, 0.5553, 0.2275], ["O", "18f", 0.0081, 0.4135, 0.158], ["O", "18f", 0.0856, 0.8875, 0.6459]], "relaxed_in": "r²SCAN+rVV10", "starting_structure": "a measured one from the Crystallography Open Database"}, "ground_state": {"method": "r²SCAN+rVV10", "program": "our DFT code", "energy_above_hull_meV_per_atom": 35, "magnetic_order": "none"}, "notes_on_the_results": {"notes": ["The rest of the states lies in shells that aren't named, such as most elements' outer s, or in no orbital, as between the atoms. At the conduction-band bottom it is so large that the named shells are a poor description.", "The remaining notes are on the crystal's structure and ground state.", "Its volume ends 6% smaller than in the measured structure from which it began. The calculation leaves out thermal and zero-point expansion."]}, "run_times": {"this_property": ["Our DFT code, r²SCAN+rVV10 single point with density of states (28 atoms, 4×4×4 k-mesh, 8×8×8 k-mesh for the density of states): 24 s on 16 vCPUs (AMD EPYC)."]}}